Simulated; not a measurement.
{"formula": "Cu2GeS3", "space_group": "Cc", "property": "sound speeds, the Debye temperature, and rough estimates of the thermal conductivity", "method": {"name": "Christoffel's equation for sound, starting from the crystal as relaxed in SCAN", "program": "VASP 6.6.1", "run_in": "SCAN", "by_quantity": ["Debye temperature, longitudinal speed of sound, transverse speed of sound: SCAN, from the elastic constants"], "in_general": "The elastic constants, from strained cells in the ground state's own method, give the speeds and the Debye temperature. Cahill's model gives the conductivity of a glass, and Slack's formula a rough one for the crystal, with no scattering calculated and the anharmonicity guessed from Poisson's ratio. In our test on 51 measured crystals, with r²SCAN's elastic constants, Slack's was typically off by a factor of 2.6, either way. The ground state's own program gives the stresses. Our own scripts fit the elastic constants to them, and apply the published formulas."}, "structure": {"cell": {"a": 6.414, "b": 11.183, "c": 6.444, "beta": 109.11}, "sites": [["Cu", "4a", 0, 0.084, 0], ["Cu", "4a", 0.0056, 0.2525, 0.5005], ["Ge", "4a", 0.02, 0.412, 0.0191], ["S", "4a", 0.3786, 0.0831, 0.1317], ["S", "4a", 0.3814, 0.2488, 0.6282], ["S", "4a", 0.3863, 0.4151, 0.1256]], "relaxed_in": "SCAN", "starting_structure": "a calculated one from the Materials Project"}, "values": {"longitudinal_sound_speed_of_a_polycrystal_in_km/s": 5.45, "shear_sound_speed_of_a_polycrystal_in_km/s": 2.89, "Debye_mean_of_the_sound_speeds_in_km/s": 3.2, "highest_sound_speed_in_any_direction_in_km/s": 5.89, "lowest_sound_speed_in_any_direction_in_km/s": 2.29, "acoustic_impedance_of_a_polycrystal_in_MRayl": 24.5, "Debye_temperature_from_the_elastic_constants_in_K": 362, "least_lattice_thermal_conductivity_at_300_K_by_Cahill's_model_in_W/(m_K)": 0.81, "lattice_thermal_conductivity_at_300_K_by_Slack's_formula_in_W/(m_K)": 3.7}, "notes_on_the_results": {"notes": ["Sound, from the elastic constants by VASP's SCAN: in a polycrystal 5.45 km/s lengthwise and 2.89 in shear, from a bulk modulus of 83.5 GPa, a shear modulus of 37.6 GPa and a density of 4.50 g/cm³. Its acoustic impedance is 24.5 MRayl.", "The three waves' speeds in km/s are 5.76, 3.12 and 2.59 along a; 5.74, 3.38 and 2.29 along b; 5.52, 2.98 and 2.62 along c. Over all directions they range from 2.29 to 5.89.", "Debye temperature: 362 K, from a mean speed of 3.20 km/s, which is over the single crystal's directions and weights the slowest waves most.", "Cahill's model gives 0.81 W/(m K) at 300 K for the conductivity that its lattice would have as a glass, which is roughly the least that it could have.", "Slack's formula gives 3.7 W/(m K) at 300 K, for 12 atoms in the primitive cell and a Grüneisen parameter of 1.80, which is only guessed from Poisson's ratio, 0.30. No scattering of phonons was calculated."]}, "run_times": {"this_calculation": ["The learned potential PET-OMat, finite-difference Hessian to precondition DFT's relaxation, 8 runs (12 atoms): 12 to 14 s each on 4 vCPUs (AMD EPYC), summing to 1.7 min.", "VASP, SCAN relaxation in a fixed cell for the elastic constants, 8 runs (12 atoms, 9×9×9 k-mesh): from 34 min (4 steps) to 79 min (5 steps) on 32 vCPUs, summing to 8.1 h.", "Together these used 261 vCPU-hours."]}}